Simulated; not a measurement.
{"formula": "RbCrIO6", "space_group": "C2", "property": "magnetic ground state among collinear orders", "method": {"name": "r²SCAN", "program": "dft", "known_error": "On insulators without a U in our tests, it told rightly whether a magnet has a net moment or is an antiferromagnet in 124 of 135, missed measured ordered moments by 0.4 μB on average, and gave an order to 9 of 22 that really have none. Its competing phases and elements may have used any of our builds. Put on one zero, their energies agreed within 0.13 meV per atom in nine of ten, but about one magnetic run in fifty ended in another state."}, "notes": ["The moments are spins alone, and a site's is that within a sphere whose radius is about 0.4 of its atom's shortest bond.", "A label such as O3 counts that element's sites, in the structure's order.", "The values with spin–orbit coupling rest on a further run, with no atom moved and the spins started along c. All the others leave it out."], "caution": "Some of these results are doubtful; see the notes after them.", "structure": {"cell": {"a": 5.165, "b": 8.669, "c": 6.369, "beta": 91.27}, "sites": [["Rb", "2a", 0, 0, 0], ["Cr", "2b", 0, 0.6754, 0.5], ["I", "2b", 0, 0.3318, 0.5], ["O", "4c", 0.1123, 0.4971, 0.6684], ["O", "4c", 0.189, 0.1921, 0.6681], ["O", "4c", 0.1979, 0.8023, 0.6698]], "relaxed_in": "r²SCAN", "starting_structure": "a calculated one from the Alexandria database"}, "values": {"magnetic_order": "antiferromagnetic", "kind_of_order_is_decided_in_this_method": true, "net_moment_μB_per_formula_unit": 0.0, "site_moments_μB": {"Cr": [1.62, -1.62], "O3": [0.05, -0.05]}, "with_spin_orbit": {"sizes_of_spin_moments_μB": {"Cr": 1.62}}, "without_it_on_the_same_k_points": {"sizes_of_spin_moments_μB": {"Cr": 1.62}}, "list_of_orders": [{"order": "spins opposed in half of the Cr–Cr pairs at 5.05 Å and all at 6.37 Å", "energy_meV_per_magnetic_atom": -6.9}, {"order": "the ground state's order (spins opposed in half of the Cr–Cr pairs at 5.05 Å and none at 6.37 Å)", "energy_meV_per_magnetic_atom": -6.9}, {"order": "spins opposed in all of the Cr–Cr pairs at 5.05 Å and all at 6.37 Å", "energy_meV_per_magnetic_atom": -3.9}, {"order": "spins opposed in all of the Cr–Cr pairs at 5.05 Å and none at 6.37 Å", "energy_meV_per_magnetic_atom": -3.9}, {"order": "parallel spins", "energy_meV_per_magnetic_atom": 0}]}, "ground_state": {"method": "r²SCAN", "program": "dft", "energy_above_hull_meV_per_atom": 67}, "notes_on_the_results": {"notes": ["By their coarse meshes of k-points, the list's energies can be several meV off.", "Spins are opposed in half of the Cr–Cr pairs at 5.05 Å and in all at 5.16 Å. The spins form alternating (110) layers, 4.4 Å apart.", "This is the lowest state found from seven collinear starts. The list's distances and energies, per Cr, are from rougher runs with fewer k-points, on the structure relaxed from parallel spins. With the full k-points, and relaxed only where that promised a gain, this state lies 6.9 meV per Cr below parallel spins. Relaxing this order promised next to no gain, so its structure is the one to which the parallel start relaxed. The list leaves out further states, from 0.0 up.", "Without a U, the gap in r²SCAN of a compound with moments on an open d shell can be several times too narrow."]}}